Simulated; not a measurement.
{"formula": "V3GaN", "space_group": "Cmcm", "property": "magnetic ground state among collinear orders", "method": {"name": "r²SCAN", "program": "dft", "known_error": "On metals of V to Ni other than oxides and halides in our tests, it told rightly whether a magnet has a net moment or is an antiferromagnet in 82 of 96, made strong magnets' net moments 14% too large on average, and gave moments to 13 of 22 that have no magnetic order."}, "notes": ["The moments are spins alone, and a site's is that within a sphere whose radius is about 0.4 of its atom's shortest bond.", "A label such as V1 counts that element's sites, in the structure's order."], "caution": "Some of these results are doubtful; see the notes after them.", "values": {"magnetic_order": "antiferromagnetic", "kind_of_order_is_decided_in_this_method": false, "net_moment_μB_per_formula_unit": 0.0, "site_moments_μB": {"V1": [0.34, -0.34], "V2": [0.51, -0.51]}, "list_of_orders": [{"order": "the ground state's order (spins opposed in all of the V2–V2 pairs at 2.66 Å, all of the V1–V2 pairs at 2.72 Å, all of the V1–V1 pairs at 3.97 Å and all of the V2–V2 pairs at 3.98 Å)", "energy_meV_per_magnetic_atom": -2.4}, {"order": "no moments", "energy_meV_per_magnetic_atom": 0}]}, "structure": {"cell": {"a": 2.972, "b": 10.167, "c": 7.837}, "sites": [["V", "4c", 0, 0.0326, 0.25], ["V", "8f", 0, 0.3738, 0.0463], ["Ga", "4c", 0, 0.741, 0.25], ["N", "4a", 0, 0, 0]], "relaxed_in": "r²SCAN", "starting_structure": "a calculated one from the Materials Project"}, "ground_state": {"method": "r²SCAN", "program": "dft", "energy_above_hull_meV_per_atom": 4}, "notes_on_the_results": {"notes": ["By their coarse meshes of k-points, the list's energies can be several meV off.", "The magnetic order is undecided, since the lowest states are too close to rank with confidence. The values are for one of them. Spins are opposed in all of the V2–V2 pairs at 2.67 Å and in all of the V1–V2 pairs at 2.71 Å. The pairs that N bridges at over 140° are V–N–V at 3.97 Å (180°) and 3.99 Å (180°), all opposed. DFT often gives a metal weak moments that the real one lacks, so this one's may not be real.", "This is the lowest state found from 24 collinear starts. The list's distances and energies, per V, are from rougher runs with fewer k-points, on the structure relaxed from parallel spins. With the two compared states relaxed and with the full k-points, this state lies 3.8 meV per V below the state without moments."]}}